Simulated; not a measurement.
{"material": "amorphous Ta₀.₇Y₀.₃O₂.₂ on SiGe", "family": "amorphous insulators on silicon, germanium and other cubic channels", "design": {"channel": "SiGe", "host": "Ta", "guest": "Y", "share": 0.3, "nitrogen": 0}, "what": "one cell of amorphous Ta₀.₇Y₀.₃O₂.₂", "formula": "Ta21Y9O66", "method": "Quenched from the melt with the learned potential PET-MAD, which also gave the vibrations, and relaxed with its cell in r²SCAN (our DFT code). The gap with vibrations is from one snapshot, so its difference from the gap at rest is noisy. A gap is at Γ. It passes over one filled level for every 20 anions, and up to as many empty ones that are spread over fewer than ten atoms. The optical permittivity is from r²SCAN in VASP.", "check_against_measurements": {"summary": "This method failed its check, against internal photoemission from one group on 12 channels and photoemission from seven groups on silicon. Between channels, a change in the insulator's conduction edge over the channel's valence edge was 0.68 eV off (root mean square), where 0.5 was allowed and predicting no change gives 0.70. A change of insulator was 0.69 eV off for electrons, against 0.64, and 0.87 for holes, against 0.92. Without silica, both were about twice as far off as predicting no change. Against internal photoemission, the conduction edges of insulators other than silica lay 0.5 eV too low on silicon, on average, and 0.5 eV too high on germanium. Barriers for holes were 0.7 eV too high on average, and Al₂O₃'s and HfO₂'s on silicon 0.9 to 2.3 eV too high. Nine of the alloy channels weren't compared, SiGe among them. The channel's gap, which the barrier for electrons subtracts, is unchecked, as are the density, the permittivity and the bonds.", "properties": {}}, "caveats": ["By our own rule, a cell is partly crystallised if its cations' strongest Bragg peak is over half a perfect crystal's. Glassy ones have 0.15 to 0.4 of it, and some lie between.", "The hybrid's gaps of these glasses can miss those of real films by about 2 eV either way. Silica's is 9.9 eV against a measured 8.9 (Afanas'ev and Stesmans, 2000)."], "quench_ps": 13.8, "partly_crystallised": false, "density_g_cm3": 6.8, "optical_permittivity_zz": 3.925, "gap_ev": {"r2scan": 4.121, "hse06": 5.206, "dielectric_dependent_pbe0": 6.021, "dielectric_dependent_pbe0_with_vibrations": 5.848}, "cations": {"Ta": {"anions_around": 5.857, "median_bond_angstrom": 1.981}, "Y": {"anions_around": 7.0, "median_bond_angstrom": 2.316}}, "largest_force_left_ev_angstrom": 0.051, "structure_from_learned_potential": {"lattice_angstrom": [[11.18, 0.0, 0.0], [0.0, 11.18, 0.0], [0.0, 0.0, 11.18]], "sites_fractional": [["O", 0.6271, 0.4199, 0.2146], ["O", 0.9897, 0.8625, 0.4919], ["Ta", 0.7661, 0.9319, 0.1399], ["Ta", 0.1226, 0.9946, 0.899], ["O", 0.7965, 0.9898, 0.6552], ["O", 0.1073, 0.3308, 0.0994], ["O", 0.7861, 0.569, 0.1122], ["O", 0.8027, 0.4018, 0.5365], ["Ta", 0.6798, 0.2558, 0.1562], ["Ta", 0.3355, 0.1945, 0.8659], ["O", 0.235, 0.2826, 0.3604], ["Y", 0.9407, 0.458, 0.0294], ["O", 0.2847, 0.9045, 0.5292], ["Ta", 0.0052, 0.6994, 0.2067], ["O", 0.9898, 0.4966, 0.6846], ["O", 0.3038, 0.0142, 0.1199], ["Ta", 0.3696, 0.3952, 0.6357], ["O", 0.8586, 0.556, 0.8828], ["O", 0.0153, 0.5162, 0.2092], ["O", 0.1815, 0.6885, 0.1553], ["Y", 0.9024, 0.1296, 0.7288], ["O", 0.9559, 0.6566, 0.3788], ["O", 0.961, 0.0528, 0.9], ["Ta", 0.6312, 0.5795, 0.1931], ["Y", 0.4927, 0.0172, 0.1534], ["O", 0.0851, 0.8568, 0.2559], ["Ta", 0.0791, 0.3851, 0.7713], ["O", 0.1172, 0.0712, 0.4819], ["O", 0.4615, 0.5996, 0.2149], ["O", 0.0338, 0.3816, 0.4408], ["O", 0.6067, 0.6486, 0.0289], ["O", 0.9557, 0.6944, 0.0504], ["Ta", 0.6581, 0.9752, 0.5683], ["Ta", 0.6037, 0.2823, 0.8434], ["Y", 0.5014, 0.6177, 0.8471], ["O", 0.202, 0.85, 0.9594], ["O", 0.7676, 0.9098, 0.4339], ["Ta", 0.4547, 0.9304, 0.8348], ["O", 0.6291, 0.8863, 0.2153], ["O", 0.6057, 0.1179, 0.5099], ["Y", 0.4563, 0.2032, 0.4102], ["Y", 0.9877, 0.1691, 0.0773], ["Ta", 0.1198, 0.383, 0.2689], ["Ta", 0.1596, 0.2305, 0.512], ["O", 0.6852, 0.0861, 0.0967], ["O", 0.1901, 0.5353, 0.3598], ["O", 0.169, 0.1567, 0.9218], ["O", 0.5438, 0.8505, 0.4968], ["O", 0.3038, 0.0227, 0.8184], ["O", 0.3495, 0.6878, 0.421], ["O", 0.4509, 0.2795, 0.7466], ["O", 0.7342, 0.2091, 0.7852], ["O", 0.2541, 0.3445, 0.8082], ["O", 0.3485, 0.2799, 0.0108], ["Y", 0.9558, 0.0125, 0.373], ["Ta", 0.8719, 0.3021, 0.4268], ["O", 0.5645, 0.9665, 0.7136], ["O", 0.0826, 0.9931, 0.0733], ["Y", 0.0826, 0.5684, 0.5215], ["O", 0.343, 0.8148, 0.2427], ["O", 0.8371, 0.2961, 0.0896], ["O", 0.9643, 0.3118, 0.864], ["O", 0.6891, 0.6852, 0.815], ["O", 0.456, 0.3796, 0.4985], ["O", 0.8838, 0.0422, 0.1979], ["O", 0.3697, 0.5321, 0.9642], ["O", 0.3084, 0.203, 0.5739], ["O", 0.0807, 0.9623, 0.7286], ["O", 0.0668, 0.2414, 0.6647], ["O", 0.2672, 0.4628, 0.1756], ["O", 0.5301, 0.1996, 0.2287], ["O", 0.2017, 0.4179, 0.5971], ["O", 0.1184, 0.4838, 0.9182], ["O", 0.6905, 0.654, 0.3356], ["O", 0.4921, 0.1335, 0.8992], ["Ta", 0.2578, 0.4262, 0.0081], ["Ta", 0.7697, 0.6783, 0.964], ["O", 0.7553, 0.2585, 0.3149], ["O", 0.8941, 0.1606, 0.506], ["O", 0.4132, 0.7803, 0.7931], ["Ta", 0.3992, 0.8588, 0.4172], ["O", 0.0039, 0.2432, 0.2822], ["Ta", 0.3061, 0.6302, 0.2673], ["Ta", 0.8102, 0.7435, 0.4184], ["O", 0.6266, 0.4402, 0.7893], ["Ta", 0.2083, 0.8816, 0.1292], ["O", 0.4134, 0.5385, 0.6927], ["O", 0.138, 0.7261, 0.6242], ["O", 0.6144, 0.3157, 0.0053], ["O", 0.7848, 0.8481, 0.9951], ["Ta", 0.1238, 0.8822, 0.5866], ["O", 0.8601, 0.8067, 0.2384], ["O", 0.5094, 0.9068, 0.9852], ["O", 0.7988, 0.6798, 0.5677], ["Y", 0.7843, 0.5317, 0.6985], ["O", 0.4197, 0.0122, 0.3495]]}, "structure_after_r2scan": {"lattice_angstrom": [[11.593, -0.029, 0.199], [-0.029, 10.805, 0.118], [0.199, 0.118, 11.032]], "sites_fractional": [["O", 0.6354, 0.4317, 0.2031], ["O", 0.9836, 0.8694, 0.4875], ["Ta", 0.7844, 0.9204, 0.1403], ["Ta", 0.122, 0.0093, 0.8913], ["O", 0.7562, 0.9857, 0.6778], ["O", 0.133, 0.3102, 0.1111], ["O", 0.7789, 0.6069, 0.1062], ["O", 0.8219, 0.395, 0.5379], ["Ta", 0.6838, 0.2623, 0.1645], ["Ta", 0.3299, 0.2028, 0.8187], ["O", 0.2359, 0.2735, 0.3721], ["Y", 0.9331, 0.4895, 0.0308], ["O", 0.2725, 0.9021, 0.5341], ["Ta", 0.0295, 0.6994, 0.2165], ["O", 0.9893, 0.4854, 0.7074], ["O", 0.3607, 0.9676, 0.053], ["Ta", 0.3599, 0.4245, 0.6293], ["O", 0.844, 0.5792, 0.8812], ["O", 0.0225, 0.5058, 0.2073], ["O", 0.1952, 0.6897, 0.1485], ["Y", 0.8859, 0.1103, 0.7254], ["O", 0.9611, 0.6484, 0.3776], ["O", 0.9655, 0.0564, 0.9102], ["Ta", 0.6333, 0.6012, 0.197], ["Y", 0.5165, 0.9962, 0.1611], ["O", 0.1049, 0.8697, 0.2468], ["Ta", 0.0778, 0.3704, 0.7905], ["O", 0.1205, 0.0732, 0.4879], ["O", 0.4682, 0.6006, 0.2271], ["O", 0.0396, 0.3653, 0.4457], ["O", 0.5938, 0.6513, 0.0218], ["O", 0.9787, 0.6969, 0.067], ["Ta", 0.6322, 0.9607, 0.5793], ["Ta", 0.6005, 0.2809, 0.8351], ["Y", 0.4913, 0.6186, 0.842], ["O", 0.1688, 0.8465, 0.955], ["O", 0.7437, 0.8903, 0.4554], ["Ta", 0.4543, 0.9374, 0.8707], ["O", 0.6481, 0.8427, 0.2028], ["O", 0.5794, 0.1082, 0.5201], ["Y", 0.4497, 0.2012, 0.4064], ["Y", 0.9846, 0.1873, 0.0704], ["Ta", 0.1281, 0.379, 0.2726], ["Ta", 0.1581, 0.2364, 0.5302], ["O", 0.7016, 0.0763, 0.1283], ["O", 0.1784, 0.5413, 0.3565], ["O", 0.1557, 0.1877, 0.8635], ["O", 0.523, 0.8421, 0.4913], ["O", 0.2946, 0.0233, 0.8238], ["O", 0.3388, 0.6784, 0.4238], ["O", 0.4532, 0.3172, 0.736], ["O", 0.7379, 0.2325, 0.7672], ["O", 0.2563, 0.3775, 0.8001], ["O", 0.3403, 0.2642, 0.9797], ["Y", 0.9892, 0.0153, 0.347], ["Ta", 0.8772, 0.2854, 0.4248], ["O", 0.5276, 0.927, 0.7146], ["O", 0.1407, 0.0382, 0.0694], ["Y", 0.0586, 0.5606, 0.5287], ["O", 0.3443, 0.812, 0.2398], ["O", 0.8345, 0.3149, 0.1018], ["O", 0.9594, 0.3179, 0.8961], ["O", 0.6711, 0.6981, 0.7948], ["O", 0.4342, 0.3851, 0.4864], ["O", 0.907, 0.0338, 0.176], ["O", 0.3729, 0.5252, 0.9701], ["O", 0.2891, 0.2053, 0.6252], ["O", 0.0669, 0.9631, 0.7279], ["O", 0.044, 0.2411, 0.6667], ["O", 0.2745, 0.4553, 0.1811], ["O", 0.5351, 0.196, 0.2316], ["O", 0.1966, 0.4233, 0.59], ["O", 0.1175, 0.4798, 0.935], ["O", 0.702, 0.6418, 0.3498], ["O", 0.4855, 0.1344, 0.8503], ["Ta", 0.2587, 0.4158, 0.0052], ["Ta", 0.7398, 0.6976, 0.9435], ["O", 0.7527, 0.2541, 0.3246], ["O", 0.8901, 0.137, 0.5048], ["O", 0.3946, 0.7816, 0.8756], ["Ta", 0.384, 0.8526, 0.4201], ["O", 0.9992, 0.2344, 0.2837], ["Ta", 0.3106, 0.6242, 0.265], ["Ta", 0.816, 0.738, 0.4243], ["O", 0.6215, 0.4511, 0.8002], ["Ta", 0.2247, 0.8832, 0.1086], ["O", 0.4091, 0.5747, 0.6714], ["O", 0.1227, 0.7212, 0.6218], ["O", 0.6201, 0.2826, 0.0002], ["O", 0.8052, 0.8546, 0.9855], ["Ta", 0.112, 0.8838, 0.584], ["O", 0.879, 0.8166, 0.2578], ["O", 0.5723, 0.9295, 0.9754], ["O", 0.8308, 0.6623, 0.5744], ["Y", 0.7875, 0.5142, 0.7027], ["O", 0.4073, 0.0109, 0.34]]}, "run_times": ["r²SCAN and HSE06 on the channel's crystal in our DFT code (8 atoms): 40 s on 16 vCPUs (AMD EPYC).", "melt, quench and vibrations of the glass with PET-MAD, 6 runs (96 atoms): 1,650 to 1,811 s each on 4 vCPUs (AMD EPYC).", "r²SCAN relaxation of the glass in our DFT code, 6 runs (96 atoms): 253 to 549 s each on 16 vCPUs (AMD EPYC, Intel Xeon).", "levels of the glass in our DFT code, once with HSE06 and twice with dielectric-dependent PBE0, 6 runs (96 atoms): 205 to 773 s each on 16 vCPUs (AMD EPYC, Intel Xeon).", "melt and quench of the insulator on the channel with PET-MAD, 10 runs (219 atoms): 651 to 1,032 s each on 16 vCPUs (AMD EPYC, Intel Xeon).", "r²SCAN relaxation of the stack in our DFT code, 10 runs (219 atoms): 188 to 1,100 s each on 16 vCPUs (AMD EPYC, Intel Xeon)."]}